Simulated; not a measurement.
{"formula": "SrRhCu", "space_group": "C2/m", "property": "relaxed structure and formation energy", "method": {"name": "r²SCAN", "program": "dft", "known_error": "On alloys and other crystals with few anions or none in our tests, it missed measured formation enthalpies by 0.05 eV per atom and volumes by 1.5% on average. Its competing phases and elements may have used any of our builds. Put on one zero, their energies agreed within 0.13 meV per atom in nine of ten, but about one magnetic run in fifty ended in another state."}, "notes": ["A learned potential took the relaxation's first steps, and DFT finished it. No distortion of lower symmetry was looked for, except any that an order of spins or orbitals brings, so the crystal may be unstable against one.", "The hull is built from a list of measured and predicted phases of these elements, in the same method. Most of those were relaxed by a learned potential and then loosely by DFT, which in a few left the potential's cell as it was.", "In our tests the cohesive energies of 22 transition metals missed by 0.4 eV per atom on average, and a compound carries its elements' errors in proportion.", "The states at the Fermi level are averaged over about 0.1 eV.", "The formation energy is relative to fcc Sr (ferromagnetic in r²SCAN, unlike the real metal; the moments lower that metal by about 8 meV per Sr atom), fcc Rh and fcc Cu."], "caution": "Some of these results are doubtful; see the notes after them.", "structure": {"cell": {"a": 11.027, "b": 4.16, "c": 6.011, "beta": 111.44}, "sites": [["Sr", "4i", 0.1092, 0, 0.3029], ["Rh", "4i", 0.3977, 0, 0.3068], ["Cu", "4i", 0.2134, 0, 0.8883]], "relaxed_in": "r²SCAN", "before_relaxation": {"source": "a calculated one from the Alexandria database", "space_group": "C2/m", "cell": {"a": 11.115, "b": 4.211, "c": 6.048, "beta": 110.77}, "sites": [["Sr", "4i", 0.1095, 0, 0.3046], ["Rh", "4i", 0.3974, 0, 0.3054], ["Cu", "4i", 0.2137, 0, 0.8865]]}}, "values": {"formation_energy_eV_per_atom": -0.151, "energy_above_hull_meV_per_atom": 59, "cohesive_energy_eV_per_atom": 3.86, "band_gap_eV": 0.0, "states_at_fermi_level_per_eV_per_atom": 0.56, "unenhanced_sommerfeld_coefficient_mJ_per_K2_per_mol_of_atoms": 1.31, "density_g_per_cm3": 6.58, "volume_Å3_per_atom": 21.39, "magnetic_order": "ferromagnetic", "kind_of_order_is_decided_in_this_method": false, "net_moment_μB_per_formula_unit": 0.08, "dimensions_of_bonding": 3, "is_polar": false, "nearest_neighbours_Å": {"Cu–Cu": 2.45, "Rh–Cu": 2.48, "Sr–Cu": 3.1}, "neighbours": {"Sr": "5 Cu at 3.10 to 3.33 Å, 5 Rh (2 at 3.13, 2 at 3.16 and 1 at 3.17 Å) and 3 Sr (1 at 3.56 and 2 at 3.77 Å)", "Rh": "3 Cu (2 at 2.48 and 1 at 2.59 Å), 1 Rh at 2.58 Å and 5 Sr (2 at 3.13, 2 at 3.16 and 1 at 3.17 Å)", "Cu": "2 Cu at 2.45 Å, 3 Rh (2 at 2.48 and 1 at 2.59 Å) and 5 Sr at 3.10 to 3.33 Å"}, "lowest_mixture_of_other_formulas": [{"formula": "Sr2Rh3Cu", "space_group": "R-3m", "share_of_atoms": 0.429, "formation_energy_eV_per_atom": -0.248, "structure_is_from": "Alexandria"}, {"formula": "SrRhCu4", "space_group": "Cmmm", "share_of_atoms": 0.286, "formation_energy_eV_per_atom": -0.145, "structure_is_from": "our own calculations"}, {"formula": "Sr2RhCu", "space_group": "R3m", "share_of_atoms": 0.286, "formation_energy_eV_per_atom": -0.218, "structure_is_from": "OQMD"}], "energy_above_that_mixture_meV_per_atom": 59}, "notes_on_the_results": {"notes": ["Another structure of this formula, one from Alexandria in space group Imma, lies 44 meV per atom below the crystal. That structure has a formation energy of −0.195 eV per atom and 18.5 Å³ per atom, and is listed with 6 atoms in its primitive cell. On its own mesh of k-points, that structure's gap is zero in r²SCAN.", "The magnetic order is undecided, since the lowest states are too close to rank with confidence. DFT often gives a metal weak moments that the real one lacks, so this one's may not be real."]}, "run_times": {"relaxation_and_ground_state": ["The learned potential PET-MAD, first guess at the structure, which DFT may not use (6 atoms): 10 s on 4 vCPUs (Intel Xeon).", "r²SCAN single point, 8 runs (6 atoms): from 8 s (288 k-points, light settings) to 22 s (288 k-points, spin-polarised, light settings) on 4 vCPUs (AMD EPYC), summing to 1.9 min.", "r²SCAN single point, 5 runs (spin-polarised): from 6 s (12 atoms, 144 k-points, light settings) to 19 s (6 atoms, 672 k-points) on 16 vCPUs, summing to 70 s.", "r²SCAN relaxation, 2 runs (6 atoms, 300 k-points, spin-polarised, 5 steps): 20 to 41 s each on 16 vCPUs.", "r²SCAN single point with band energies (6 atoms, 672 k-points, bands at 465 k-points, spin-polarised): 25 s on 16 vCPUs (AMD EPYC).", "Together these used 50 vCPU-minutes."]}}